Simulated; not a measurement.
{"formula": "MgGeIrO6", "space_group": "P-31c", "property": "electric field gradients and quadrupole couplings", "method": {"name": "r²SCAN", "program": "dft", "known_error": "These runs use the DFT code's usual PAW data, as the ground state did."}, "notes": ["The gradients are for atoms at rest. Vzz is the tensor's principal value of largest size. A coupling is the size of eQVzz/h, for the isotope's tabulated quadrupole moment Q (Stone, IAEA, INDC(NDS)-0833, 2021).", "Spin–orbit coupling is left out, which can move the gradients at and beside Ir. In our tests it moved some heavy elements' by next to nothing, and Bi's in Bi₂Se₃ by over half.", "The gradient at Ir depends on how its open d shell is filled, which spin–orbit coupling, left out here, can change. In our tests on four salts of Fe with nearly degenerate d orbitals, the splittings were mostly 1.6 to 3 times too large.", "The remaining notes are on the crystal's structure and ground state.", "The magnetic orders were compared without spin–orbit coupling, which is strong on Ir, and can change which is lowest.", "r²SCAN can choose the wrong magnetic order, or give one to a crystal that really has none."], "caution": "Some of these results are doubtful; see the notes after them.", "structure": {"cell": {"a": 4.978, "c": 8.902}, "sites": [["Mg", "2b", 0, 0, 0], ["Ge", "2c", "1/3", "2/3", 0.25], ["Ir", "2d", "2/3", "1/3", 0.25], ["O", "12i", 0.0056, 0.3561, 0.1352]], "relaxed_in": "r²SCAN", "starting_structure": "a calculated one from the Alexandria database"}, "values": {"sites": {"Mg": {"Vzz_1e21_V_per_m2": -0.123, "asymmetry": 0.82, "isotope": "25Mg", "quadrupole_coupling_size_MHz": 0.59, "highest_NQR_line_MHz": 0.161}, "Ge": {"Vzz_1e21_V_per_m2": 2.1, "asymmetry": 0.04, "isotope": "73Ge", "quadrupole_coupling_size_MHz": 9.94, "highest_NQR_line_MHz": 1.66}, "Ir": {"Vzz_1e21_V_per_m2": 6.84, "asymmetry": 0.07, "Vzz_axis": "along c", "isotope": "191Ir", "quadrupole_coupling_size_MHz": 135, "highest_NQR_line_MHz": 67.5}, "O": {"Vzz_1e21_V_per_m2": -6.23, "asymmetry": 0.93, "isotope": "17O", "quadrupole_coupling_size_MHz": 3.86, "highest_NQR_line_MHz": 1.03}}}, "ground_state": {"method": "r²SCAN", "program": "dft", "energy_above_hull_meV_per_atom": 70, "magnetic_order": "antiferromagnetic", "kind_of_order_is_decided_in_this_method": null}, "notes_on_the_results": {"notes": ["By Löwdin's projections in the DFT code, Ir's d orbitals hold 6.57 electrons, and dxy + dx²−y² − (dxz + dyz)/2 − dz² is −0.08, with z along the axis of Vzz. These counts move charge from anions to cations, so they compare only between sites with like neighbours, and to about 0.03 electron. A positive imbalance makes Vzz more positive, but uneven p orbitals, which aren't counted, often outweigh it.", "The gradient at Ir is less sure than the known error says.", "The gradients are those of the magnetic state, whose order, uneven filling of the orbitals or slight distortion can give a site a gradient or an asymmetry that the structure's symmetry forbids. Where it makes a site's atoms differ, the largest is given. Vzz runs from −6.23 to +5.55 at O. An NQR line leaves out the hyperfine field of that order, which would split it.", "Where the asymmetry is near 1, Vzz's sign and axis say little.", "The remaining notes are on the crystal's structure and ground state.", "The magnetic order is undecided, since the states that were compared may fill their orbitals differently.", "Without a U, the gap in r²SCAN of a compound with moments on an open d shell can be several times too narrow.", "We don't give a verdict on whether the magnetic order is decided, which is in doubt."]}, "run_times": {"this_property": ["r²SCAN single point with electric field gradients (36 atoms, 108 k-points, spin-polarised): 50 s on 16 vCPUs (Intel Xeon).", "r²SCAN single point (36 atoms, 108 k-points, spin-polarised): 49 s on 16 vCPUs (AMD EPYC).", "Together these used 26 vCPU-minutes."]}}